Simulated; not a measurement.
{"formula": "HfGeS", "space_group": "I4/mmm", "property": "optical response and colour of a metal", "method": {"name": "r²SCAN", "program": "dft", "known_error": "In our tests on 21 metals, its reflectance near 633 nm missed the measured one by 4 percentage points in the median, but by 19 to 28 in copper, TiN and AuAl₂, and in an earlier test by 38 in VN."}, "notes": ["The spectrum is that of independent particles, without local fields or spin–orbit coupling. The free electrons' damping isn't calculated, but taken as 0.1 eV. The transitions between bands are smeared by 0.1 eV, and their lifetimes, which would smooth peaks and dips, are left out.", "A reflectance is a flat surface's at normal incidence, and the colour is that of its mirror reflection in daylight. They and ε are means over polarisations. The film is free-standing and has that mean ε, and the sunlight is AM1.5G. The sphere is far smaller than the wavelength, and a value for a range is a mean over photon energy. The dip is the lowest clear local minimum from 390 to 750 nm, and its place is only rough.", "The lowest plasmon is taken as the first energy at which ε₁ rises through zero with an ε₂ under 2, or under 5 if that zero is sharp. The strongest peak of energy loss can lie far higher. Over 8 eV ε₁ often grazes zero, so the plasmon can be many eV wide, and another zero could have counted. Its energy hasn't been tested against measurement."], "caution": "The crystal's structure or ground state is in some doubt; see the notes after the results.", "structure": {"cell": {"a": 3.625, "c": 15.905}, "sites": [["Hf", "4e", 0, 0, 0.1383], ["Ge", "4c", 0, 0.5, 0], ["S", "4e", 0, 0, 0.309]], "relaxed_in": "r²SCAN", "starting_structure": "a calculated one from the Alexandria database"}, "values": {"unscreened_plasma_energy_of_free_electrons_eV": 5.19, "least_unscreened_plasma_energy_over_polarisations_eV": 1.72, "polarisation_of_plasmon_and_onset": "across c", "lowest_plasmon_eV": 20.02, "interband_onset_eV": null, "reflectance_percent": {"450 nm": 47, "550 nm": 40, "633 nm": 36, "650 nm": 38}, "permittivity_at_633_nm": {"ε1": 7.2, "ε2": 8.6}, "dip_in_reflectance": {"wavelength_nm": 610, "reflectance_percent": 35}, "interband_ε2": {"0.5 eV": 7.1, "0.75 eV": 4.7, "1 eV": 4.8, "1.25 eV": 5.9, "1.5 eV": 6.6, "2 eV": 7.9, "3 eV": 14, "5 eV": 12}, "colour_CIELAB": {"L*": 69, "a*": -2, "b*": -8, "C*": 8}, "sunlight_absorbed_by_an_opaque_piece_percent": 49, "daylight_through_a_10_nm_film_percent": 36, "width_of_hyperbolic_range_eV": 0.92, "absorption_of_a_small_sphere_in_water_um2_per_um3": {"400 to 700 nm": 11, "700 to 1350 nm": 8.5}, "mean_interband_ε2_from_800_to_2500_nm": 5.7}, "ground_state": {"method": "r²SCAN", "program": "dft", "energy_above_hull_meV_per_atom": 80, "magnetic_order": "none"}, "notes_on_the_results": {"notes": ["The free electrons' plasma energy is 5.19 eV (6.2 across c and 1.7 along c). The plasmon is given for light polarised across c, where the crystal conducts best. That polarisation's ε₁ first rises through zero at 1.50 eV, but with an ε₂ of 6.2 that is too damped to count as a plasmon. The lowest zero that is sharp, or has little loss, is the plasmon at 20.02 eV.", "Up to 8 eV, the mean ε₂ of the transitions between bands has local peaks of 16 at 2.6 eV and 17 at 4.2 eV. For light polarised across c, the ε₂ of the transitions between bands is already over 1 at 0.3 eV, the lowest energy that is looked at, so no onset is given. A clear window, in which it stays under 1 just above the plasmon, is looked for only where the plasmon lies under 5 eV.", "Between 0.5 and 5 eV, a small sphere of it in water absorbs with its most prominent peak at 1.40 eV, where its cross-section for each volume is 20 μm² per μm³ and ε is −3.9 + 5.4i for the polarisation that absorbs most. By 5 eV that cross-section has risen further, to 42. The sphere's plasmon needs ε₁ near −3.5 and a small ε₂.", "From 0.44 eV to 1.36 eV the crystal is hyperbolic: ε₁ is negative for one polarisation and positive for another, and in both larger in size than ε₂. The loss matters least at 0.80 eV, where ε is −58 + 12i across c and 19 + 4.0i along c. Its lower end is set by the positive ε₁, and just beyond it ε is 5.5 + 5.8i along c. Its upper end is set by the negative ε₁, and just beyond it ε is −5.1 + 5.2i across c.", "The remaining notes are on the crystal's structure and ground state.", "The crystal lies 80 meV per atom above another structure of this formula, a measured one (COD 1538439) in space group P4/nmm."]}, "run_times": {"this_property": ["r²SCAN single point with independent-particle optics (6 atoms, 576 k-points, 89 bands, k·p interpolation between the k-points): 1.7 min on 4 vCPUs (Intel Xeon)."]}}